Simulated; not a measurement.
{"formula": "Hf4Mn3Co", "space_group": "P2/m", "property": "Bader charges", "method": {"name": "r²SCAN, with Bader's analysis of the density", "program": "our DFT code", "known_error": "In our tests on over 100 crystals, our DFT code's and VASP's mean charges of an element differed by 0.01 e in the median, and by about 0.3 e at most, in perchlorates, where our DFT code's match a calculation with all the electrons."}, "notes": ["Sites are numbered by element in the order of the structure's list, and are given only where an element's atoms differ by 0.05 e or more.", "A Bader charge is not an oxidation state: in a salt it's usually smaller, and in an alloy it also counts how the atoms share the space.", "Our own script averages the atoms' charges, and gives any maximum of the density on a bond between two like atoms of a non-metal or metalloid to those atoms.", "Electrons between the atoms, as in an electride, count as an atom's unless the density has a maximum there.", "The values leave out spin–orbit coupling.", "The remaining notes are on the crystal's structure and ground state.", "r²SCAN puts the magnetic metals Cr, Fe and Co too low in energy beside many of their compounds, so one that has been made can seem unstable, most of all where that element is among its competing phases.", "r²SCAN can give a metal moments that are too large, or that the real one lacks, and can choose the wrong order.", "r²SCAN's large moments on Mn made several metals' volumes over 5% too large in our tests."], "caution": "The crystal's structure or ground state is in some doubt; see the notes after the results.", "structure": {"cell": {"a": 4.752, "b": 3.116, "c": 9.403, "beta": 96.22}, "sites": [["Hf", "1a", 0, 0, 0], ["Hf", "1c", 0, 0, 0.5], ["Hf", "2m", 0.4595, 0, 0.2617], ["Mn", "1e", 0.5, 0.5, 0], ["Mn", "2n", 0.0715, 0.5, 0.7599], ["Co", "1h", 0.5, 0.5, 0.5]], "relaxed_in": "r²SCAN", "starting_structure": "a calculated one from the Alexandria database"}, "values": {"mean_charges_e": {"Hf": 0.94, "Mn": -0.8, "Co": -1.36}, "charges_of_unlike_sites_e": {"Hf1": 0.78, "Hf2": 1.07, "Hf3": 0.95, "Mn1": -0.62, "Mn2": -0.89}, "mean_basin_volumes_Å3": {"Hf": 16.4, "Mn": 18.0, "Co": 18.7}}, "ground_state": {"method": "r²SCAN", "program": "our DFT code", "energy_above_hull_meV_per_atom": 111, "magnetic_order": "antiferromagnetic", "kind_of_order_is_decided_in_this_method": false}, "notes_on_the_results": {"notes": ["The remaining notes are on the crystal's structure and ground state.", "The crystal's relaxation began in space group Pmmm with 8 atoms in the primitive cell, and didn't keep that symmetry.", "The magnetic order is undecided, since the lowest states are too close to rank with confidence.", "Against the structure on which the magnetic orders were first compared, the lowest one's relaxation strains the crystal by up to 7.7% and shifts atoms by up to 0.33 Å."]}, "run_times": {"this_property": ["Our DFT code, r²SCAN single point with Bader charges (16 atoms, 320 k-points, spin-polarised): 1.8 min on 16 vCPUs (AMD EPYC)."]}}